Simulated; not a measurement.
{"property": "capture of carriers at a defect's level", "host": "α-Al₂O₃", "formula": "Al2O3", "space_group": "R-3c", "defect": "an interstitial O", "symbol": "O_i", "level": "(+2/+1)", "series": ["Capture at the levels of O_i in α-Al₂O₃", "Capture at the (+2/+1) level of O_i in α-Al₂O₃, alone and with a neighbouring defect", "Capture at the (+2/+1) level of interstitials in α-Al₂O₃", "Capture at the (+2/+1) level of interstitial O, in several hosts"], "method": "Every value is calculated by DFT, and not measured, in our plane-wave PAW DFT code. Each is under its method's name: the screened hybrid HSE06; DD-r²SCAN, which is r²SCAN with a share of 1/ε∞ = 0.322 of unscreened exact exchange; the middle-range hybrid HISS; or plain r²SCAN, whose gap is too narrow. The cell has 190 sites, on r²SCAN's lattice, with one mean-value k-point and smooth cutoffs centred on 510 eV (HSE06 and HISS) and 540 eV (DD-r²SCAN and r²SCAN). Each charge's start came from a search of many sites, shapes and spins in r²SCAN and HSE06, on an earlier build. HSE06 relaxed those starts. To find two states that a downhill path joins, one charge's structure is then given the other charge and relaxed. Each method relaxed both states at those spins, and followed each along the line through the minima, with closed shells kept unpolarised. Lower electronic states were searched for at both minima's structures, and not at the other points. The points take a looser SCF tolerance than the default, which moved a test's energy by under 0.2 meV. Where the carrier leaves its orbital on the defect, the difference of the two curves is extended as a straight line. Levels have Kumagai and Oba's correction (Phys. Rev. B 89, 195205), and count from that method's own band edges. The ions beyond the cell are added, as a second vibration that a point charge displaces, to the relaxation energies, Huang–Rhys factors, light, barriers and cross-sections. Cross-sections follow Alkauskas, Yan and Van de Walle (Phys. Rev. B 90, 075202), on each method's anharmonic curves. All take HSE06's electron–phonon coupling with the bands within 26 meV of the edge, uncorrected for the cell's charge, and a point charge's Sommerfeld factor at HSE06's harmonic mean mass. That analysis is by our own code. There is no spin–orbit coupling, dispersion term, vibrational entropy or narrowing of the gap by vibrations.", "lab_check": {"result": "This kind missed most of the marks that were set before it was compared with measurements. Only its levels passed. The figures are HSE06's, mostly for Si, Ge and GaN, and no gate oxide or silicon nitride was checked.", "levels": "Passed in HSE06 and DD-r²SCAN, and missed in the other two. 55 of 57 were found, and missed by 0.13 eV on average (10% of the gap), and by up to 0.67. DD-r²SCAN's missed by 0.13, HISS's by 0.18 and r²SCAN's by 0.28. Differences within a host missed by 0.14 eV, which is 90% of their mean size, though those over 0.2 eV had the right sign in 93% of pairs. The only three in oxides (Ga₂O₃ and ZnO) were all about 0.4 eV too shallow (34 to 71% of their depth). HSE06's gaps of GaN and AlN are 8% too narrow, and the other hybrids' 5 to 16% too wide. Oxides' gaps may be further off.", "relaxation_energies": "Missed. 20 were too large by 0.17 eV on average (53% of the measured mean), as an offset and not a factor, and the other hybrids' were larger still. In GaN about 0.07 eV of that comes from how the measured ones are defined. Changes within a host were good to 28%, and those over 0.1 eV had the right sign in 96% of pairs. Ten phonon energies were 37% too low, largely as they leave out the ions beyond the cell.", "light": "Missed. All 16 energies were too low, by 0.45 eV on average (17%; DD-r²SCAN's missed by 12% and HISS's by 11%) and by up to 1.3 in ZnO, though changes over 0.2 eV within a host all had the right sign. Ten widths in GaN were within 11% on average, but their order was unreliable.", "cross_sections": "Missed badly. 30 of 44 got a value. The 16 that release under three times their relaxation energy were off by a median factor of 10, and by up to 10⁵. The other 14 were off by a median factor of about 6,000, and by up to 10¹⁰ or more, nearly all too low, as were all 7 at attractive centres.", "barriers": "Missed. The cross-sections' own had a value for only 11, which missed by 0.02 eV on average, or as much as their size. Of the 16 classical barriers on the curves, 8 were under 0.1 eV, and the rest were 0.12 to 2.3 eV. So a high barrier or a small cross-section here doesn't show that the real capture is slow."}, "known_error": "A random sample, of 69 levels of 25 defects, was repeated in HSE06 in a cell about twice as large, at one k-point. In gaps over 2 eV the levels moved by 0.3% of the gap on average, the relaxation energies by 1.5% of their mean and the barriers by 5% of theirs. In narrower gaps those were 1.3%, 7% and 27%, the last mostly in a few cases. Cross-sections typically moved under twofold, but at worst by over 10⁵ (in Ge). By the later, fuller set of those repeats, about one in nine distances between the minima, and one in seven Huang–Rhys factors, moved by 10% or more. Searching 26 crossings in all coordinates changed their barriers by about 20% of their mean, and lowered 5 by over 0.1 eV. In a small cell, VASP's HSE06 repeated 172 sums of the two relaxation energies to 0.3% of their mean in the wider gaps, and to 0.5% in the narrower. In one more it ended in another electronic state, and was 55% higher. A barrier that rests on an extended curve is rough. Searching 61 defects again, with three times the random moves, found a lower state at 7 of their 183 stable charges (4%).", "definitions": "Q is the mass-weighted distance along the straight line from the higher charge's minimum (x = 0) to the lower's (x = 1). A charge's relaxation energy is its energy at the other's structure above its own minimum. Its phonon energy is from the cell's curvature along Q about that minimum, and its Huang–Rhys factor counts the phonons in its relaxation. A barrier on the curves is the least classical energy at which the two states meet, with the carrier at its band's edge. Tunnelling or a crossing off the line can make a real activation energy far lower, and a repulsive centre's field adds to it. Marcus's is (released − λ)²/4λ, for the mean relaxation energy λ, where the two are within twofold. A capture is inverted if it releases more than the final charge's relaxation energy. Light's energies are vertical ones, between the level and that band's edge. They're given where they lie in the gap and both charges keep the carrier on the defect, and don't show that it glows. A width is at half height, for a Gaussian. It takes one vibration along the line for all those in the cell, and so is narrower than they would give wherever soft and stiff ones both take part. A cross-section is for direct capture by many phonons alone, into one final structure, and is the coefficient over √(3kT/m), with the density-of-states mass. It leaves out capture through excited or hydrogen-like states, other vibrations, Auger capture and light, so a real one can be far larger. The carrier is taken to be in its band, though many oxides trap holes by themselves. A host's atom between the sites, with an empty site beside it, has sometimes just swung aside by about 1 Å, with its bonds whole. A small v is a vacancy.", "notes_with_values_in_HSE06_unless_they_name_another_method": ["Some of these results are doubtful; see the notes after them."], "band_gap_eV": {"HSE06": 8.11, "DD-r²SCAN": 10.15, "HISS": 9.45, "r²SCAN": 7.15}, "level_above_valence_band_eV": {"HSE06": 0.12, "DD-r²SCAN": 1.07, "HISS": 0.53, "r²SCAN": -0.34}, "distance_between_the_minima_u½Å": {"HSE06": 1.83, "DD-r²SCAN": 2.25, "HISS": 2.24, "r²SCAN": 1.2}, "longest_move_of_an_atom_Å": {"HSE06": 0.22, "DD-r²SCAN": 0.22, "HISS": 0.22, "r²SCAN": 0.16}, "part_of_each_relaxation_energy_from_ions_beyond_the_cell_eV": 0.39, "states": [{"charge": 2, "net_spin_μB": 2, "structure_in_HSE06": "One O lies between the sites, with 1 O at 1.31 Å and 1 Al at 1.88 Å. Of the host's other atoms, these have drawn apart: Al–O from 1.86 to 2.45 Å.", "relaxation_is_a_rough_one_from_an_extended_curve_in": "HSE06, HISS and r²SCAN", "relaxation_energy_eV": {"HSE06": 1.09, "DD-r²SCAN": 1.5, "HISS": 1.63, "r²SCAN": 0.84}, "phonon_energy_meV": {"HSE06": 48, "DD-r²SCAN": 48, "HISS": 48, "r²SCAN": 42}, "Huang_Rhys_factor": {"HSE06": 18.0, "DD-r²SCAN": 27.0, "HISS": 29.0, "r²SCAN": 14.0}}, {"charge": 1, "net_spin_μB": 1, "structure_in_HSE06": "One O lies between the sites, with 1 O at 1.32 Å and 1 Al at 1.76 Å. Of the host's other atoms, these have drawn apart: Al–O from 1.86 to 2.54 Å.", "relaxation_energy_eV": {"HSE06": 1.58, "DD-r²SCAN": 1.92, "HISS": 1.93, "r²SCAN": 0.99}, "phonon_energy_meV": {"HSE06": 58, "DD-r²SCAN": 55, "HISS": 55, "r²SCAN": 61}, "Huang_Rhys_factor": {"HSE06": 24.0, "DD-r²SCAN": 31.0, "HISS": 32.0, "r²SCAN": 13.0}}], "electron_capture": {"reaction": "O_i(+2) + e⁻ → O_i(+1)", "centre": "attractive", "energy_released_eV": {"HSE06": 8.0, "DD-r²SCAN": 9.08, "HISS": 8.92, "r²SCAN": 7.49}, "barrier_rests_on_an_extended_curve_in": "HSE06, DD-r²SCAN, HISS and r²SCAN", "barrier_on_the_curves_eV": {"HSE06": "over 2.5", "DD-r²SCAN": "over 2.5", "HISS": "over 2.5", "r²SCAN": "over 2.5"}, "Marcus's_barrier_eV": {"HSE06": "over 2.5", "DD-r²SCAN": "over 2.5", "HISS": "over 2.5", "r²SCAN": "over 2.5"}, "emitted_light_eV": {"HSE06": 6.42, "DD-r²SCAN": 7.16, "HISS": 6.99, "r²SCAN": 6.5}, "its_width_at_0_K_eV": {"HSE06": 0.73, "DD-r²SCAN": 0.73, "HISS": 0.77, "r²SCAN": 0.7}, "doubts_on_the_cross_section": "In HSE06 the capture releases over three times its relaxation energy, where one vibration gives far too little, and other routes usually take over. An attractive centre often captures much faster through its hydrogen-like states.", "direct_multiphonon_cross_section_at_300_K_cm²": {"HSE06": "under 1e-24", "DD-r²SCAN": "under 1e-24", "HISS": "under 1e-24", "r²SCAN": "under 1e-24"}, "in_HSE06": {"coupling_eV_per_u½Å": 0.073, "coupling_taken_at": "O_i(+2)", "Sommerfeld_factor_at_300_K": 20.0}}, "hole_capture": {"reaction": "O_i(+1) + h⁺ → O_i(+2)", "centre": "repulsive", "energy_released_eV": {"HSE06": 0.12, "DD-r²SCAN": 1.07, "HISS": 0.53, "r²SCAN": -0.34}, "barrier_rests_on_an_extended_curve_in": "DD-r²SCAN and r²SCAN", "barrier_on_the_curves_eV": {"DD-r²SCAN": 0.06}, "Marcus's_barrier_eV": {"HSE06": 0.28, "DD-r²SCAN": 0.06, "HISS": 0.22, "r²SCAN": 0.43}, "absorbed_light_that_frees_the_carrier_eV": {"HSE06": 1.7, "DD-r²SCAN": 2.99, "HISS": 2.46, "r²SCAN": 0.65}, "direct_multiphonon_cross_section_at_300_K_cm²": {"HSE06": 1.8e-22, "DD-r²SCAN": 5.8e-19, "HISS": 2.2e-21, "r²SCAN": "under 1e-24"}, "its_range_among_the_hybrids_in_decades": 3.5, "in_HSE06": {"coupling_eV_per_u½Å": 0.016, "coupling_taken_at": "O_i(+2)", "Sommerfeld_factor_at_300_K": 0.0013, "coefficient_at_300_K_cm³_per_s": 1.5e-15, "cross_section_cm²": {"150 K": "under 1e-24", "450 K": 4.5e-21}, "its_activation_energy_near_300_K_eV": 0.22}}, "agreement_between_methods": {"the_level_lies": {"in the gap's lower half": "HSE06, DD-r²SCAN and HISS", "outside the gap": "r²SCAN"}, "the_lower_barrier_on_the_curves_is": {"the hole's": "HSE06, DD-r²SCAN, HISS and r²SCAN"}, "the_electron's_capture_is": {"inverted": "HSE06, DD-r²SCAN, HISS and r²SCAN"}, "the_hole's_capture_is": {"not inverted": "HSE06, DD-r²SCAN, HISS and r²SCAN"}, "range_of_λ_among_the_hybrids_as_percent_of_its_mean": 27}, "atoms_in_HSE06": {"orbital_that_takes_the_carrier": "By Löwdin's projections at x = 0.5 and one k-point, which can make like atoms differ, it has 39% on O3 (mostly p), 21% on O1 (mostly p) and 9% on O2 (mostly p), and 3% on the half of the atoms that is furthest from the defect.", "bonds_and_near_distances_that_change_most_Å_from_+2_to_+1": ["O1–O3 2.11 → 2.37", "Al2–O3 2.177 → 1.978", "O3–Al5 2.122 → 1.954", "Al1–O1 1.880 → 1.761", "Al3–O2 2.190 → 2.075", "O3–O4 2.83 → 2.93", "O8–Al6 2.041 → 1.953", "Al4–O7 1.881 → 1.970"], "columns": "atom | place at x = 0, in Å from the defect's middle | move to x = 1, in Å | moments at x = 0 and 1, in μB | Bader charges likewise", "nearest_atoms": ["O1 | 0.00 0.00 0.00 | 0.04 -0.13 -0.17 | 0.66 0.53 | -0.30 -0.39", "O2 | -1.19 -0.06 -0.56 | -0.04 -0.09 0.03 | 0.28 0.19 | -0.67 -0.76", "Al1 | 1.05 -0.14 -1.55 | 0.02 -0.01 -0.04 | 0.01 0.01 | 2.58 2.58", "O3 | -0.09 1.29 1.67 | -0.13 0.02 0.03 | 0.57 0.01 | -1.20 -1.71", "O4 | 1.59 1.40 -0.60 | 0.00 -0.01 0.00 | 0.15 0.12 | -1.59 -1.62", "O5 | -0.01 -1.61 1.64 | -0.01 -0.01 0.00 | 0.07 0.03 | -1.66 -1.69", "Al2 | -1.83 1.45 0.38 | 0.08 -0.05 0.07 | 0.01 0.01 | 2.59 2.59", "O6 | 1.76 -1.55 -0.58 | 0.03 -0.02 -0.01 | 0.02 0.03 | -1.70 -1.69", "Al3 | -1.73 -1.60 0.90 | -0.01 0.03 -0.01 | 0.01 0.01 | 2.58 2.58", "Al4 | 0.81 -0.19 2.55 | -0.07 0.07 -0.07 | 0.01 0.00 | 2.59 2.59", "Al5 | -1.69 1.21 3.06 | 0.05 0.04 -0.02 | 0.01 0.00 | 2.59 2.59", "O7 | 1.48 -1.42 3.81 | -0.01 0.02 -0.02 | 0.00 0.00 | -1.72 -1.72", "O8 | -0.88 2.68 3.77 | -0.03 0.05 0.07 | 0.04 0.00 | -1.69 -1.72", "Al6 | -1.63 3.99 5.14 | 0.01 0.00 0.00 | 0.00 0.00 | 2.59 2.59"]}, "curves_in_HSE06": {"columns": "x | Q in u½Å | the cell's energy in eV above its own minimum, of O_i(+2) | of O_i(+1). Brackets mark a point that the curve leaves out, as one charge's electrons are changing their state there or before it, and a dash one that wasn't obtained.", "points": ["-1.60 | -2.92 | 2.587 | –", "-1.18 | -2.16 | 1.402 | –", "-0.79 | -1.44 | 0.610 | –", "-0.41 | -0.75 | 0.160 | (1.993)", "0.00 | 0.00 | 0.000 | 1.185", "0.25 | 0.46 | 0.055 | 0.704", "0.50 | 0.91 | 0.202 | 0.322", "0.75 | 1.37 | 0.405 | 0.082", "1.00 | 1.83 | (0.561) | 0.000", "1.33 | 2.43 | (0.707) | 0.148", "1.66 | 3.03 | (1.148) | 0.611", "1.98 | 3.63 | (1.925) | 1.413", "2.32 | 4.24 | – | 2.616"]}, "host_crystal": {"primitive_cell_Å": ["-4.7596 0.0000 0.0000", "2.3798 -4.1219 0.0000", "-2.3798 1.3740 4.3321"], "supercell_matrix": [[-2, -3, -1], [0, 2, -1], [3, 0, -1]], "nearest_image_Å": 12.7, "means_over_directions_in_r²SCAN": {"optical_permittivity": 3.1, "static_permittivity": 10.1, "mean_longitudinal_optical_phonon_meV": 108}, "masses_of_one_band_and_valley_in_HSE06": {"electron": {"density_of_states": 0.38, "harmonic_mean": 0.38}, "hole": {"density_of_states": 2.1, "harmonic_mean": 0.9}}}, "notes_on_the_results": {"notes_with_values_in_HSE06_unless_they_name_another_method": ["The search for starts, in HSE06 or r²SCAN, met a state a little under its own lowest O_i(+2), at this charge or another, in which the host had rearranged further or another defect had formed. That state wasn't taken as a start.", "In the search for starts O_i(+2) had another spin within 0.1 eV, so its spin is undecided.", "In DD-r²SCAN the carrier changes its orbital on the defect between the minima. The curves keep to one orbital, so barriers beyond that change are less sure.", "In r²SCAN the level lies outside the gap, so one of the two charges would give up its carrier to a band."]}, "run_times": ["HSE06 relaxation and search for lower electronic states in our DFT code, 2 runs (191 atoms): 22 to 29 s each on one H200.", "HSE06 relaxation and search for lower electronic states in our DFT code (191 atoms): 24 s on one H100.", "HSE06 in our DFT code: both charges' relaxations, the points of both curves, and the searches for lower electronic states (191 atoms): 166 s on one H200.", "HSE06 relaxation of the perfect supercell, and band edges in the primitive cell, in our DFT code (190 atoms): 22 s on one H200.", "HSE06 electron–phonon couplings with the band edges in our DFT code (191 atoms): 66 s on one H200.", "DD-r²SCAN in our DFT code: both charges' relaxations, the points of both curves, and the searches for lower electronic states (191 atoms): 248 s on one H100.", "DD-r²SCAN relaxation of the perfect supercell, and band edges in the primitive cell, in our DFT code (190 atoms): 14 s on one H200.", "HISS in our DFT code: both charges' relaxations, the points of both curves, and the searches for lower electronic states (191 atoms): 222 s on one H200.", "HISS relaxation of the perfect supercell, and band edges in the primitive cell, in our DFT code (190 atoms): 28 s on one H200.", "r²SCAN in our DFT code: both charges' relaxations, the points of both curves, and the searches for lower electronic states (191 atoms): 458 s on 32 vCPUs (AMD EPYC).", "r²SCAN relaxation of the perfect supercell, and band edges in the primitive cell, in our DFT code (190 atoms): 12 s on 32 vCPUs (AMD EPYC)."]}